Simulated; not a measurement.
{"formula": "Sn4SbSe3", "space_group": "I4/mmm", "property": "electric field gradients and quadrupole couplings", "method": {"name": "r²SCAN+rVV10", "program": "dft", "known_error": "In our tests on 74 crystals, 83 quadrupole couplings of various elements lay typically 10% from the measured ones, and within 25% four times in five, though small ones can be far off."}, "notes": ["The gradients are for atoms at rest. Vzz is the tensor's principal value of largest size. A coupling is the size of eQVzz/h, for the isotope's tabulated quadrupole moment Q (Stone, IAEA, INDC(NDS)-0833, 2021). A site's number counts its element's sites in the structure's order.", "Spin–orbit coupling is left out, which can move the gradients at and beside Sn and Sb. In our tests it moved some heavy elements' by next to nothing, and Bi's in Bi₂Se₃ by over half."], "caution": "Some of these results are doubtful; see the notes after them.", "structure": {"cell": {"a": 5.992, "c": 12.119}, "sites": [["Sn", "4c", 0, 0.5, 0], ["Sn", "4e", 0, 0, 0.2523], ["Sb", "2a", 0, 0, 0], ["Se", "2b", 0, 0, 0.5], ["Se", "4d", 0, 0.5, 0.25]], "relaxed_in": "r²SCAN+rVV10", "starting_structure": "a calculated one from the Alexandria database"}, "values": {"sites": {"Sn1": {"Vzz_1e21_V_per_m2": -21.1, "asymmetry": 0.01}, "Sn2": {"Vzz_1e21_V_per_m2": -9.94, "asymmetry": 0.0}, "Sb": {"Vzz_1e21_V_per_m2": -13.2, "asymmetry": 0.0, "Vzz_axis": "along c (towards a neighbouring Sn)", "isotope": "121Sb", "quadrupole_coupling_size_MHz": 174, "highest_NQR_line_MHz": 52.1}, "Se1": {"Vzz_1e21_V_per_m2": null}, "Se2": {"Vzz_1e21_V_per_m2": -0.9, "asymmetry": 0.0}}}, "ground_state": {"method": "r²SCAN+rVV10", "program": "dft", "energy_above_hull_meV_per_atom": 60, "magnetic_order": "none"}, "notes_on_the_results": {"notes": ["In 10²¹ V/m², Vzz comes out as −0.22 (asymmetry 0.00) at Se1. That isn't given as a value, since it changes much with the k-points.", "By Löwdin's projections, Sb's p orbital along the axis of Vzz holds 1.23 electrons, and the two across it 1.10 each on average. These counts move charge from anions to cations, so they compare only between sites with like neighbours, and to about 0.03 electron. In our tests an imbalance of under 0.2 electron followed the gradient poorly.", "At Sn1, Sn2 and Se2, a coarser mesh of k-points may change the gradient by up to a quarter, or by 0.04 × 10²¹ V/m² where it is small."]}, "run_times": {"this_property": ["r²SCAN+rVV10 single point with electric field gradients, 2 runs (8 atoms): 9 s (864 k-points) and 13 s (2,025 k-points) on 16 vCPUs (AMD EPYC).", "r²SCAN+rVV10 single point (8 atoms, 392 k-points): 28 s on 4 vCPUs (Intel Xeon).", "Together these used 7.7 vCPU-minutes."]}}